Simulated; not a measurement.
{"formula": "AgI2Cl4", "space_group": "Imm2", "property": "relaxed structure and formation energy", "method": {"name": "r²SCAN+rVV10", "program": "dft", "known_error": "On layered crystals in our tests, it missed measured formation enthalpies by 0.08 eV per atom and volumes by 1.9% on average. Its competing phases and elements may have used any of our builds. Put on one zero, their energies agreed within 0.13 meV per atom in nine of ten, but about one magnetic run in fifty ended in another state."}, "notes": ["The values with spin–orbit coupling rest on a further run, with no atom moved and the spins started along c. All the others leave it out.", "The hull is built from a list of measured and predicted phases of these elements, in the same method. Most of those were relaxed by a learned potential and then loosely by DFT, which in a few left the potential's cell as it was.", "In our tests the cohesive energies of 22 transition metals missed by 0.4 eV per atom on average, and a compound carries its elements' errors in proportion.", "The states at the Fermi level are averaged over about 0.1 eV.", "A label such as Cl1 counts that element's sites, in the structure's order.", "The formation energy is relative to fcc Ag, solid I₂ and Cl₂ molecules.", "Our list of phases has no other structure of this formula, so none was compared.", "Without a U, r²SCAN+rVV10 can turn an insulating oxide or halide with moments into a metal.", "r²SCAN+rVV10 can give a metal moments that are too large, or that the real one lacks, and can choose the wrong order."], "caution": "Some of these results are doubtful; see the notes after them.", "structure": {"cell": {"a": 3.646, "b": 12.488, "c": 9.202}, "sites": [["Ag", "2a", 0, 0, 0], ["I", "4d", 0, 0.1853, 0.446], ["Cl", "2a", 0, 0, 0.5752], ["Cl", "2b", 0, 0.5, 0.6825], ["Cl", "4d", 0, 0.3666, 0.3386]], "relaxed_in": "r²SCAN+rVV10", "before_relaxation": {"source": "a calculated one from the Alexandria database", "space_group": "Cm", "cell": {"a": 11.59, "b": 12.575, "c": 3.851, "beta": 103.03}, "sites": [["Ag", "2a", 0, 0, 0], ["I", "4b", 0.0527, 0.3243, 0.9965], ["Cl", "2a", 0.4282, 0, 0.8953], ["Cl", "2a", 0.8671, 0, 0.409], ["Cl", "4b", 0.1633, 0.1543, 0.0894]]}}, "values": {"formation_energy_eV_per_atom": -0.327, "energy_above_hull_meV_per_atom": 80, "cohesive_energy_eV_per_atom": 1.94, "band_gap_eV": 0.0, "states_at_fermi_level_per_eV_per_atom": 0.48, "unenhanced_sommerfeld_coefficient_mJ_per_K2_per_mol_of_atoms": 1.13, "density_g_per_cm3": 3.99, "volume_Å3_per_atom": 29.93, "magnetic_order": "ferromagnetic", "kind_of_order_is_decided_in_this_method": false, "net_moment_μB_per_formula_unit": 0.13, "formation_energy_with_spin_orbit_eV_per_atom": -0.336, "band_gap_with_spin_orbit_eV": 0.0, "dimensions_of_bonding": 2, "is_polar": true, "nearest_neighbours_Å": {"I–Cl": 2.47, "Ag–Cl": 2.48}, "neighbours": {"Ag": "6 Cl (2 at 2.48 and 4 at 2.88 Å, the nearest two 95° apart) [AgCl₆ trigonal prism]", "I": "2 Cl at 2.47 and 2.60 Å (176° apart)", "Cl1": "2 I at 2.60 Å (126° apart)", "Cl2": "2 Ag at 2.48 Å (95° apart)", "Cl3": "1 I at 2.47 Å and 2 Ag at 2.88 Å"}, "shortest_distances_of_other_pairs_Å": {"Ag–Ag": 3.65}, "lowest_mixture_of_other_formulas": [{"formula": "ICl", "space_group": "P2_1/c", "share_of_atoms": 0.476, "formation_energy_eV_per_atom": -0.251, "structure_is_from": "the Materials Project"}, {"formula": "Ag3Cl4", "space_group": "P-1", "share_of_atoms": 0.333, "formation_energy_eV_per_atom": -0.66, "structure_is_by_analogy": true}, {"formula": "ICl3", "space_group": "P-1", "share_of_atoms": 0.191, "formation_energy_eV_per_atom": -0.355, "structure_is_from": "the Materials Project"}], "energy_above_that_mixture_meV_per_atom": 80}, "notes_on_the_results": {"notes": ["DFT reaches this structure both by itself and after a learned potential has taken the relaxation's first steps. No distortion of lower symmetry was looked for, except any that an order of spins or orbitals brings, so the crystal may be unstable against one.", "The crystal's relaxation began in space group Cm with 7 atoms in the primitive cell, and ended within 0.03 Å of the higher symmetry of space group Imm2.", "Through its 6 Cl, Ag shares faces with 2 Ag. That count leaves out I.", "The strongest bonds, judged by their lengths, form layers, and the shortest contact between those is Cl–Cl at 3.46 Å.", "The magnetic order is undecided, since the lowest states are too close to rank with confidence.", "Its states at the Fermi level have no value with spin–orbit coupling, since the ground state and the further runs with it and without it don't all have the same net moment, which may or may not be the coupling's doing."]}, "run_times": {"relaxation_and_ground_state": ["The learned potential PET-MAD, first guess at the structure, which DFT may not use (7 atoms): 8 s on 4 vCPUs (AMD EPYC).", "r²SCAN+rVV10 single point, 3 runs (7 atoms): from 11 s (135 k-points, light settings) to 40 s (36 k-points, spin-polarised) on 4 vCPUs (Intel Xeon), summing to 78 s.", "r²SCAN+rVV10 single point, 7 runs (spin-polarised, light settings): from 8 s (14 atoms, 72 k-points) to 22 s (7 atoms, 135 k-points) on 16 vCPUs, summing to 1.9 min.", "r²SCAN+rVV10 relaxation, 10 runs (7 atoms): from 9 s (81 k-points, spin-polarised, 6 steps) to 1.8 min (432 k-points, spin-polarised, 7 steps) on 16 vCPUs, summing to 7.8 min.", "r²SCAN+rVV10 single point with band energies (7 atoms, 432 k-points, bands at 330 k-points, spin-polarised): 61 s on 16 vCPUs (Intel Xeon).", "r²SCAN+rVV10 single point with density of states (7 atoms, 96 k-points, 768-point k-mesh for the density of states, spin-polarised): 17 s on 16 vCPUs (Intel Xeon).", "r²SCAN+rVV10+SOC single point with density of states (7 atoms, 96 k-points, 768-point k-mesh for the density of states): 70 s on 16 vCPUs (Intel Xeon).", "Together these used 3.3 vCPU-hours."]}}